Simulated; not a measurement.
{"material": "amorphous In₀.₈Si₀.₂O₁.₆ on GaN", "family": "amorphous insulators on GaN and silicon carbide", "design": {"channel": "GaN", "host": "In", "guest": "Si", "share": 0.2, "nitrogen": 0}, "what": "one cell of amorphous In₀.₈Si₀.₂O₁.₆", "formula": "In36O72Si9", "method": "Quenched from the melt with the learned potential PET-MAD, which also gave the vibrations, and relaxed with its cell in r²SCAN (our DFT code). The gap with vibrations is from one snapshot, so its difference from the gap at rest is noisy. A gap is at Γ. It passes over one filled level for every 20 anions, and up to as many empty ones that are spread over fewer than ten atoms. The optical permittivity is from r²SCAN in VASP.", "check_against_measurements": {"summary": "Barriers for holes were compared with 18 photoemission values from three groups, mostly of simple oxides on GaN. A change of insulator within one group's values was 0.63 eV off, against 1.03 eV for predicting no change, but among the metal oxides alone it was hardly better than predicting no change. Barriers for electrons failed the same check (1.6 eV off, no better than no change), and oxynitrides, the interface's own dipole and the other properties are unchecked.", "properties": {"barrier for holes": {"bar": "missed, with an error in a change of 0.63 eV, where 0.5 was allowed and predicting no change gives 1.03", "least_change_taken_as_resolved": "0.65 eV"}}, "failed": {"barrier for electrons": "an error in a change of 1.63 eV, against a bar of 0.50 and 1.60 for predicting no change"}}, "known_limit": "Against 12 measured cases on GaN and SiC, ten of this method's conduction edges were within about 0.8 eV, as often high as low. MgO's was about 3 eV too low, and that of an oxide of Al and Ti 1.5 eV too high. So a change in the barrier for electrons between insulators was no better than predicting none.", "caveats": ["By our own rule, a cell is partly crystallised if its cations' strongest Bragg peak is over half a perfect crystal's. Glassy ones have 0.15 to 0.4 of it, and some lie between.", "The hybrid's gaps of these glasses can miss those of real films by about 2 eV either way. Silica's is 9.9 eV against a measured 8.9 (Afanas'ev and Stesmans, 2000), and MgO's barriers on GaN are 2.3 eV for holes and 0.1 for electrons, against a measured 1.2 and 2.8 (Supardan and colleagues, 2019)."], "quench_ps": 13.8, "partly_crystallised": false, "density_g_cm3": 5.817, "optical_permittivity_zz": 3.779, "gap_ev": {"r2scan": 1.803, "hse06": 2.799, "dielectric_dependent_pbe0": 3.66, "dielectric_dependent_pbe0_with_vibrations": 3.55}, "cations": {"In": {"anions_around": 5.472, "median_bond_angstrom": 2.162}, "Si": {"anions_around": 4.111, "median_bond_angstrom": 1.644}}, "largest_force_left_ev_angstrom": 0.045, "structure_from_learned_potential": {"lattice_angstrom": [[11.762, 0.0, 0.0], [0.0, 11.762, 0.0], [0.0, 0.0, 11.762]], "sites_fractional": [["O", 0.5502, 0.2259, 0.868], ["O", 0.8803, 0.4974, 0.1674], ["O", 0.6039, 0.0109, 0.4755], ["O", 0.4695, 0.5032, 0.3757], ["In", 0.0915, 0.3955, 0.4752], ["O", 0.9642, 0.0258, 0.2417], ["O", 0.0931, 0.8049, 0.8295], ["In", 0.0133, 0.3908, 0.7244], ["In", 0.7881, 0.289, 0.6256], ["In", 0.148, 0.2606, 0.9843], ["O", 0.2918, 0.707, 0.7516], ["In", 0.3983, 0.5997, 0.935], ["In", 0.1235, 0.7104, 0.6818], ["O", 0.8319, 0.6991, 0.622], ["In", 0.9366, 0.1429, 0.379], ["O", 0.9767, 0.2133, 0.0024], ["In", 0.3117, 0.4, 0.7517], ["In", 0.0127, 0.6314, 0.241], ["In", 0.4097, 0.3755, 0.4909], ["In", 0.526, 0.1973, 0.6912], ["O", 0.5137, 0.4794, 0.8497], ["O", 0.6495, 0.6252, 0.3036], ["O", 0.4448, 0.7661, 0.9108], ["O", 0.2165, 0.8956, 0.4179], ["In", 0.2476, 0.1401, 0.6729], ["In", 0.3221, 0.5104, 0.2645], ["O", 0.3895, 0.8884, 0.1579], ["O", 0.1262, 0.387, 0.1072], ["O", 0.6933, 0.1291, 0.6954], ["O", 0.2706, 0.4799, 0.9011], ["O", 0.4149, 0.1197, 0.0837], ["In", 0.6296, 0.1658, 0.3914], ["O", 0.5066, 0.7937, 0.5024], ["Si", 0.2134, 0.7563, 0.4182], ["Si", 0.8884, 0.2847, 0.9158], ["O", 0.2591, 0.2365, 0.8454], ["In", 0.9632, 0.7863, 0.9382], ["In", 0.2866, 0.7465, 0.1587], ["O", 0.4771, 0.2472, 0.3884], ["O", 0.7849, 0.1644, 0.4761], ["O", 0.375, 0.2768, 0.6357], ["O", 0.8561, 0.2436, 0.226], ["O", 0.6088, 0.3159, 0.1103], ["O", 0.0205, 0.3877, 0.8986], ["O", 0.5746, 0.6869, 0.6994], ["In", 0.2643, 0.0124, 0.1297], ["Si", 0.2818, 0.018, 0.4333], ["O", 0.3908, 0.9839, 0.514], ["O", 0.0667, 0.2568, 0.3502], ["O", 0.2676, 0.9892, 0.9469], ["O", 0.1815, 0.5929, 0.1862], ["O", 0.1716, 0.16, 0.1303], ["Si", 0.6082, 0.5209, 0.3836], ["In", 0.4807, 0.2395, 0.1993], ["Si", 0.0085, 0.9063, 0.1802], ["O", 0.778, 0.8597, 0.4691], ["Si", 0.8658, 0.6052, 0.714], ["O", 0.947, 0.3377, 0.5647], ["O", 0.8034, 0.3915, 0.9556], ["O", 0.5956, 0.1042, 0.2331], ["O", 0.3051, 0.0735, 0.3077], ["In", 0.2671, 0.8304, 0.8813], ["In", 0.6006, 0.5041, 0.6878], ["O", 0.0415, 0.8447, 0.5987], ["In", 0.1424, 0.5375, 0.0118], ["O", 0.8163, 0.7536, 0.0439], ["O", 0.2437, 0.6942, 0.9938], ["O", 0.611, 0.815, 0.0825], ["O", 0.4155, 0.5025, 0.6289], ["O", 0.168, 0.3849, 0.6423], ["O", 0.8868, 0.2664, 0.7771], ["O", 0.4018, 0.0727, 0.7321], ["O", 0.7849, 0.183, 0.9565], ["O", 0.7386, 0.9831, 0.0853], ["In", 0.4055, 0.6817, 0.6159], ["In", 0.6184, 0.3745, 0.9482], ["In", 0.7572, 0.0018, 0.5807], ["In", 0.6786, 0.7309, 0.5435], ["O", 0.3446, 0.3474, 0.192], ["O", 0.9743, 0.0121, 0.4944], ["In", 0.7383, 0.3955, 0.1908], ["In", 0.5843, 0.656, 0.1476], ["O", 0.9438, 0.8033, 0.2508], ["In", 0.5361, 0.9818, 0.116], ["O", 0.1446, 0.8791, 0.1776], ["In", 0.9942, 0.3635, 0.2168], ["O", 0.8643, 0.6533, 0.845], ["O", 0.4179, 0.6054, 0.1252], ["O", 0.0149, 0.4875, 0.3465], ["In", 0.8713, 0.1027, 0.0986], ["Si", 0.0082, 0.9781, 0.6324], ["O", 0.0811, 0.7182, 0.3964], ["In", 0.9484, 0.8311, 0.4406], ["O", 0.5798, 0.9222, 0.6628], ["O", 0.968, 0.9306, 0.0491], ["Si", 0.7318, 0.8584, 0.026], ["O", 0.6686, 0.5341, 0.0551], ["O", 0.6162, 0.3365, 0.6178], ["O", 0.8864, 0.9833, 0.6963], ["O", 0.5398, 0.9926, 0.9249], ["In", 0.8379, 0.567, 0.0024], ["O", 0.1031, 0.0479, 0.6991], ["O", 0.2554, 0.393, 0.3983], ["O", 0.0028, 0.6393, 0.0424], ["In", 0.3967, 0.1104, 0.9063], ["O", 0.0026, 0.5732, 0.6884], ["In", 0.2322, 0.239, 0.2813], ["In", 0.6854, 0.0766, 0.868], ["O", 0.2428, 0.6993, 0.5408], ["O", 0.6721, 0.4017, 0.3523], ["O", 0.6363, 0.5612, 0.5132], ["Si", 0.5132, 0.9287, 0.5388], ["O", 0.7298, 0.8846, 0.8867], ["O", 0.2177, 0.1188, 0.4997], ["O", 0.7859, 0.4904, 0.7096], ["O", 0.3051, 0.7014, 0.332], ["In", 0.5701, 0.8341, 0.8171]]}, "structure_after_r2scan": {"lattice_angstrom": [[11.797, -0.245, 0.186], [-0.245, 11.527, -0.07], [0.186, -0.07, 11.633]], "sites_fractional": [["O", 0.5467, 0.2356, 0.8633], ["O", 0.8753, 0.4757, 0.1626], ["O", 0.6035, 0.0184, 0.462], ["O", 0.4769, 0.4945, 0.3582], ["In", 0.0873, 0.4091, 0.4838], ["O", 0.9682, 0.0167, 0.2559], ["O", 0.0892, 0.7894, 0.8461], ["In", 0.0124, 0.3794, 0.738], ["In", 0.7828, 0.3014, 0.6266], ["In", 0.1628, 0.2403, 0.0076], ["O", 0.2688, 0.8225, 0.6971], ["In", 0.3994, 0.6115, 0.936], ["In", 0.1143, 0.7239, 0.6815], ["O", 0.8487, 0.6816, 0.5906], ["In", 0.9374, 0.1473, 0.382], ["O", 0.9853, 0.2092, 0.0012], ["In", 0.3196, 0.4055, 0.7625], ["In", 0.0054, 0.6245, 0.2371], ["In", 0.4106, 0.3917, 0.4962], ["In", 0.522, 0.1951, 0.6879], ["O", 0.4832, 0.4735, 0.8441], ["O", 0.6649, 0.606, 0.2762], ["O", 0.4253, 0.749, 0.8247], ["O", 0.2246, 0.8782, 0.4435], ["In", 0.2356, 0.1593, 0.681], ["In", 0.3154, 0.5111, 0.2657], ["O", 0.4115, 0.8997, 0.1544], ["O", 0.1279, 0.3964, 0.0849], ["O", 0.691, 0.1404, 0.6829], ["O", 0.2489, 0.5308, 0.8643], ["O", 0.4307, 0.1327, 0.0879], ["In", 0.6222, 0.1941, 0.3954], ["O", 0.505, 0.7928, 0.5112], ["Si", 0.2125, 0.7367, 0.4323], ["Si", 0.882, 0.2696, 0.928], ["O", 0.2689, 0.2477, 0.8641], ["In", 0.9433, 0.783, 0.9405], ["In", 0.3041, 0.753, 0.1684], ["O", 0.4567, 0.2477, 0.3882], ["O", 0.7811, 0.1812, 0.4682], ["O", 0.3787, 0.2856, 0.638], ["O", 0.8724, 0.2253, 0.2237], ["O", 0.5818, 0.3978, 0.121], ["O", 0.9656, 0.4075, 0.9075], ["O", 0.6146, 0.6889, 0.7047], ["In", 0.2771, 0.0144, 0.1418], ["Si", 0.2882, 0.0062, 0.4486], ["O", 0.3984, 0.9892, 0.5253], ["O", 0.0713, 0.2627, 0.3584], ["O", 0.2693, 0.0041, 0.9591], ["O", 0.1823, 0.601, 0.1849], ["O", 0.1725, 0.1532, 0.1589], ["Si", 0.6159, 0.5109, 0.3673], ["In", 0.4777, 0.271, 0.2011], ["Si", 0.0163, 0.8982, 0.195], ["O", 0.777, 0.8599, 0.4654], ["Si", 0.872, 0.5975, 0.698], ["O", 0.949, 0.3368, 0.5735], ["O", 0.7788, 0.3462, 0.9931], ["O", 0.6265, 0.1684, 0.2144], ["O", 0.3126, 0.0566, 0.3192], ["In", 0.2593, 0.8508, 0.8713], ["In", 0.5942, 0.5092, 0.6836], ["O", 0.0236, 0.8591, 0.614], ["In", 0.1471, 0.5598, 0.008], ["O", 0.8053, 0.7335, 0.061], ["O", 0.2641, 0.7217, 0.9978], ["O", 0.5916, 0.7768, 0.028], ["O", 0.4169, 0.5257, 0.6307], ["O", 0.1679, 0.3507, 0.6622], ["O", 0.8732, 0.2527, 0.7869], ["O", 0.3873, 0.0789, 0.7355], ["O", 0.7975, 0.1409, 0.9654], ["O", 0.7232, 0.9493, 0.115], ["In", 0.3918, 0.7069, 0.6391], ["In", 0.6053, 0.3829, 0.9415], ["In", 0.7579, 0.0153, 0.5599], ["In", 0.6794, 0.7291, 0.5403], ["O", 0.3228, 0.3419, 0.2015], ["O", 0.9525, 0.0282, 0.5131], ["In", 0.7424, 0.3418, 0.1816], ["In", 0.6018, 0.6099, 0.1171], ["O", 0.947, 0.7927, 0.2645], ["In", 0.5557, 0.0061, 0.1077], ["O", 0.1521, 0.8772, 0.1904], ["In", 0.0063, 0.3587, 0.2106], ["O", 0.8699, 0.6505, 0.8289], ["O", 0.4214, 0.6007, 0.1182], ["O", 0.0134, 0.4838, 0.3442], ["In", 0.881, 0.0766, 0.1038], ["Si", 0.9889, 0.9938, 0.6463], ["O", 0.0792, 0.7074, 0.4087], ["In", 0.941, 0.8053, 0.4613], ["O", 0.5886, 0.9299, 0.6622], ["O", 0.9733, 0.921, 0.0628], ["Si", 0.7211, 0.8328, 0.0311], ["O", 0.6768, 0.55, 0.9648], ["O", 0.6086, 0.34, 0.6059], ["O", 0.8608, 0.9882, 0.7089], ["O", 0.5636, 0.9955, 0.9137], ["In", 0.8526, 0.535, 0.9872], ["O", 0.0805, 0.0715, 0.7134], ["O", 0.2535, 0.4059, 0.4163], ["O", 0.9994, 0.6401, 0.0437], ["In", 0.4096, 0.1143, 0.9081], ["O", 0.008, 0.5622, 0.6754], ["In", 0.2407, 0.225, 0.3229], ["In", 0.7314, 0.0531, 0.8324], ["O", 0.2319, 0.6622, 0.5486], ["O", 0.6726, 0.3828, 0.3482], ["O", 0.6401, 0.5579, 0.4975], ["Si", 0.5191, 0.9327, 0.5408], ["O", 0.7569, 0.8742, 0.8969], ["O", 0.2192, 0.1133, 0.5045], ["O", 0.782, 0.4831, 0.7009], ["O", 0.3087, 0.6932, 0.3402], ["In", 0.5849, 0.8272, 0.825]]}, "run_times": ["r²SCAN and HSE06 on the channel's crystal in our DFT code (4 atoms): 11 s on 16 vCPUs (Intel Xeon).", "melt, quench and vibrations of the glass with PET-MAD, 6 runs (117 atoms): 1,659 to 2,165 s each on 4 vCPUs (AMD EPYC).", "r²SCAN relaxation of the glass in our DFT code, 6 runs (117 atoms): 215 to 881 s each on 16 vCPUs (AMD EPYC, Intel Xeon).", "levels of the glass in our DFT code, once with HSE06 and twice with dielectric-dependent PBE0, 6 runs (117 atoms): 331 to 595 s each on 16 vCPUs (AMD EPYC, Intel Xeon).", "melt and quench of the insulator on the channel with PET-MAD, 10 runs (294 atoms): 687 to 1,777 s each on 16 vCPUs (AMD EPYC, Intel Xeon).", "r²SCAN relaxation of the stack in our DFT code, 10 runs (384 atoms): 381 to 871 s each on 16 vCPUs (AMD EPYC, Intel Xeon)."]}